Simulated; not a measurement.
{"formula": "MgAg7Ga2Sn2", "space_group": "Cmmm", "property": "orbital make-up of the electronic states", "method": {"name": "r²SCAN, with Löwdin's projections of the states", "program": "our DFT code", "known_error": "In our tests on 61 crystals, our DFT code and VASP agreed within 0.05 eV on a centre and 1 point on a share nine times in ten, but another choice of orbitals often changes a share by 10 to 60% of itself, and typically moves a centre by 0.1 eV, or by 0.3 for an early metal's d and 0.7 for a metal's p."}, "notes": ["Our DFT code projects the states on free atoms' orbitals, made orthogonal by Löwdin's method, and our own script averages over energy, so counts and shares are approximate.", "A shell's centre is the mean energy of the middle 80% of its filled states, over all its element's atoms, and its marks are the means around their 10% and 90% points. Its count includes its share of the bonds, so a formally empty shell has one too.", "Energies are from the Fermi level, and states are counted down to −12 eV, or −17 for Ga 4s, Ga 4p, Sn 5s and Sn 5p. A shell may have gaps between its marks, so its centre is a mean and needn't be a level. Weight in a distant band can pull a mark far out, and the centre too.", "Densities of states are of both spins, and are converged to about 5%, except beside narrow peaks and in dips. Those at the Fermi level are averaged over about 0.1 eV, so beside a steep edge they take in its tail.", "The rest of the states lies in shells that aren't named, such as most elements' outer s, or in no orbital, as between the atoms. Most metals' empty p shells aren't projected on, so their neighbours' counts and shares take in part of that weight.", "These states are calculated without spin–orbit coupling, which would split Sn 5p.", "The remaining notes are on the crystal's structure and ground state.", "r²SCAN puts grey tin, the reference for Sn, about 0.1 eV per atom too far below white tin, the metal (against the real difference in Mehl et al., arXiv:2010.07168). So a metal's formation energy can be about 0.1 eV too high for each Sn atom, as our fit to measured intermetallics also finds, with a wide scatter. That changes its energy above the hull only where elemental Sn is a competing phase."], "caution": "The crystal's structure or ground state is in some doubt; see the notes after the results.", "structure": {"cell": {"a": 5.863, "b": 5.896, "c": 13.215}, "sites": [["Mg", "2a", 0, 0, 0], ["Ag", "2b", 0.5, 0, 0], ["Ag", "4h", 0.2603, 0, 0.5], ["Ag", "8m", 0.25, 0.25, 0.1553], ["Ga", "4l", 0, 0.5, 0.3175], ["Sn", "4k", 0, 0, 0.3182]], "relaxed_in": "r²SCAN", "starting_structure": "a calculated one from the Alexandria database"}, "values": {"filled_shells": {"Ag 4d": {"electrons_per_atom": 9.8, "centre_eV": -5.01, "lower_mark_eV": -6.1, "upper_mark_eV": -3.9}, "Ga 4s": {"electrons_per_atom": 1.4, "centre_eV": -5.96, "lower_mark_eV": -9.7, "upper_mark_eV": -1.3}, "Ga 4p": {"electrons_per_atom": 2.3, "centre_eV": -3.54, "lower_mark_eV": -8.4, "upper_mark_eV": -0.6}, "Sn 5s": {"electrons_per_atom": 1.5, "centre_eV": -7.22, "lower_mark_eV": -10.0, "upper_mark_eV": -1.9}, "Sn 5p": {"electrons_per_atom": 2.8, "centre_eV": -3.38, "lower_mark_eV": -7.3, "upper_mark_eV": -0.5}}, "states_at_the_fermi_level_per_eV_per_atom": 0.33, "mean_states_per_eV_per_atom_in_ranges_from_the_fermi_level": {"−1.5 to 0 eV": 0.35, "−0.3 to 0 eV": 0.35, "0 to 0.3 eV": 0.29, "0 to 1.5 eV": 0.26}, "shares_at_the_fermi_level_percent": {"Sn 5p": 25, "Ga 4p": 19, "Ag 4d": 9, "Ga 4s": 6, "Sn 5s": 4, "the rest": 37}, "states_at_the_fermi_level_per_eV_per_atom_of_its_element": {"Ag 4d": 0.049, "Ga 4s": 0.13, "Ga 4p": 0.38, "Sn 5s": 0.081, "Sn 5p": 0.5}}, "ground_state": {"method": "r²SCAN", "program": "our DFT code", "energy_above_hull_meV_per_atom": 82, "magnetic_order": "none"}, "notes_on_the_results": {"notes": ["Within 1.5 eV of the Fermi level the density of states, per eV and atom and averaged over about 0.1 eV, is highest (0.39) at −1.10 eV. Within 1.5 eV of the Fermi level it is lowest (0.20) at +0.65 eV.", "The remaining notes are on the crystal's structure and ground state.", "The crystal's relaxation moved far from the starting structure.", "The crystal's relaxation began in space group C2/m with 12 atoms in the primitive cell, and ended within 0.03 Å of the higher symmetry of space group Cmmm."]}, "run_times": {"this_property": ["Our DFT code, r²SCAN single point with density of states (12 atoms, 243 k-points, 1,280-point k-mesh for the density of states): 76 s on 16 vCPUs (Intel Xeon)."]}}